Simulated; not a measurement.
{"formula": "GaCl", "space_group": "C2/m", "property": "band gap", "method": {"name": "HSE06, without phonons or spin–orbit coupling, but for the values that name the coupling", "program": "dft", "known_error": "In our tests on 31 oxides and halides of Zn, Cd, Ga, In, Ge, Sn or Sb, HSE06's gap was nearly always narrower than the measured one, by 0.55 eV on average."}, "notes": ["Coordinates of k are in the reciprocal axes of the conventional cell."], "caution": "The crystal's structure or ground state is in some doubt; see the notes after the results.", "structure": {"cell": {"a": 8.756, "b": 4.603, "c": 5.897, "beta": 116.55}, "sites": [["Ga", "4i", 0.1994, 0, -0.0017], ["Cl", "4i", 0.0945, 0, 0.3126]], "relaxed_in": "r²SCAN+rVV10", "starting_structure": "a calculated one from the Alexandria database"}, "values": {"band_gap_eV": 1.26, "gap_type": "indirect", "valence_top_at": "zone-boundary point k = (1, 0, 0)", "conduction_bottom_at": "zone-boundary point k = (0, 0, 0.5)", "least_direct_gap_eV": 1.33, "least_direct_gap_at": "zone-boundary point k = (1, 0, 0)", "band_gap_with_spin_orbit_eV": 1.26}, "ground_state": {"method": "r²SCAN+rVV10", "program": "dft", "energy_above_hull_meV_per_atom": 44, "band_gap_eV": 0.73, "magnetic_order": "none"}, "notes_on_the_results": {"notes": ["Spin–orbit coupling doesn't change the gap in r²SCAN on this structure, and so is taken not to change HSE06's.", "The remaining notes are on the crystal's structure and ground state.", "Learned potentials relaxed some other structures of this formula and put them higher, and DFT didn't calculate them, so one may still be lower."]}, "run_times": {"this_property": ["HSE06 single point with band energies (4 atoms, 144 k-points, bands at 2 k-points): 24 s on 16 vCPUs (Intel Xeon).", "r²SCAN single point, 2 runs (4 atoms): 6 s (100 k-points) and 11 s (384 k-points) on 4 vCPUs (Intel Xeon).", "r²SCAN single point with band energies, 3 runs (4 atoms, 245 k-points): from 7 s (bands at 11 k-points) to 16 s (bands at 310 k-points) on 4 vCPUs (Intel Xeon), summing to 32 s.", "r²SCAN+SOC single point with band energies (4 atoms, 144 k-points, with a search for the band edges over many further k-points): 8 s on 16 vCPUs (Intel Xeon).", "Together these used 12 vCPU-minutes.", "Of these, the runs added for a study of the band edges with spin–orbit coupling (methods run: r²SCAN, r²SCAN+SOC) used 5.4 vCPU-minutes.", "A calculation may also rest on runs that weren't added for it."]}}